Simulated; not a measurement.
{"material": "NiGa with Co on 3 of 10 Ni sites and Sn on 4 of 10 Ga sites", "family": "alloyed compounds of solder joints and wire bonds", "design": {"compound": "NiGa", "pad_additive": "Co", "pad_percent": 30, "solder_additive": "Sn", "solder_percent": 40}, "formula": "Ni7Co3Ga6Sn4", "started_from": "a measured structure of the plain compound (Guérin and Guivarc’h, Journal of Applied Physics 66, 2122, 1989; Crystallography Open Database 1523760)", "space_group_of_that_start": "Pm-3m", "method": "r²SCAN, at 0 K, with the cell and atoms relaxed and without spin–orbit coupling", "check_against_measurements": {"summary": "For plain compounds the change of volume passed its check against diffraction, where differences between two missed by 1.6 percentage points (root mean square, 106 crystals), or 2.1 for those of Fe and Co (19). So did an additive's effect on it in alloys without Fe or Co, missing by 0.8 in 10 series. The heat was compared with calorimetry on 52 crystals, and on 11 additions, whose effects it missed by 3.7 kJ for each mole of atoms, against a bar of 2.5, and the energy above rivals is unchecked.", "properties": {"change of volume": {"bar": "missed, with an error in an additive's effect of 1.01 percentage points in alloys with Fe or Co, the only ones that missed, against a bar of 1 and 1.7 for predicting no change", "least_change_taken_as_resolved": "2.2 percentage points"}, "heat of reaction": {"bar": "missed, with an error in a change of 11 kJ for each mole of atoms, against a bar of 8 and 27 for predicting no change", "least_change_taken_as_resolved": "11.1 kJ/mol of atoms"}}}, "warnings": "The compound is in the lowest of the ordered structures that were tried, which isn't always the one that is known, and it may form only when hot or under pressure. Most measured compounds of Cu, Ni, Fe and Co give out more heat than is calculated, so a positive heat needn't mean that one doesn't form. The rivals are the elements and a list of binary compounds, calculated in the same way, with no solid solutions or ternary compounds. Phonons aren't tested.", "volume_change_on_forming_from_the_solid_elements_percent": -16.37, "heat_of_formation_kJ_per_mole_of_atoms": -12.61, "energy_above_its_rivals_kJ_per_mole_of_atoms": 16.27, "rivals_lowest_mixture_by_shares_of_the_atoms": {"Co": 0.15, "Ni2Ga3": 0.5, "Ni3Sn4": 0.35}, "largest_move_of_an_atom_on_relaxing_angstrom": 0.83, "largest_strain_of_the_cells_shape_percent": 11.1, "passes_the_test_of_stability": false, "test_of_stability": "On relaxing, no atom moves by over 0.6 Å and the cell's shape strains by at most 12%. The crystal also lies at most 5 kJ for each mole of atoms above its rivals, or, if the compound without additives already lies above its own rivals, at most 5 kJ more than that.", "volume_cubic_angstrom_per_atom": 13.836, "density_g_per_cm3": 8.886, "structure_before_relaxing": {"cell_angstrom": [[6.7613, 0.0, 0.0], [-2.7045, 6.1968, 0.0], [-1.3523, -0.5902, 6.5983]], "symbols": ["Co", "Ga", "Co", "Ga", "Ni", "Ga", "Ni", "Sn", "Ni", "Sn", "Ni", "Ga", "Ni", "Ga", "Co", "Sn", "Ni", "Sn", "Ni", "Ga"], "fractional_positions": [[0.0, 0.0, 0.0], [0.75, 0.2, 0.85], [-0.0, 0.2, 0.6], [0.75, 0.4, 0.45], [0.5, 0.0, 0.5], [0.25, 0.2, 0.35], [0.0, 0.4, 0.2], [0.75, 0.6, 0.05], [0.5, 0.2, 0.1], [0.25, 0.4, 0.95], [0.0, 0.6, 0.8], [0.75, 0.8, 0.65], [0.5, 0.4, 0.7], [0.25, 0.6, 0.55], [-0.0, 0.8, 0.4], [0.75, 0.0, 0.25], [0.5, 0.6, 0.3], [0.25, 0.8, 0.15], [0.5, 0.8, 0.9], [0.25, 0.0, 0.75]]}, "structure_after_relaxing": {"cell_angstrom": [[6.3629, -0.0242, -0.0548], [-2.5591, 6.0111, 0.2633], [-1.2974, -0.3007, 7.2457]], "symbols": ["Co", "Ga", "Co", "Ga", "Ni", "Ga", "Ni", "Sn", "Ni", "Sn", "Ni", "Ga", "Ni", "Ga", "Co", "Sn", "Ni", "Sn", "Ni", "Ga"], "fractional_positions": [[-0.03558, -0.04489, -0.05568], [0.72674, 0.1754, 0.79346], [-0.00159, 0.20354, 0.59798], [0.75578, 0.40999, 0.47287], [0.50594, -0.00812, 0.48188], [0.29119, 0.22864, 0.41132], [0.06126, 0.44301, 0.28439], [0.73988, 0.56252, 0.0701], [0.47163, 0.1556, -0.0085], [0.21032, 0.37753, 0.98361], [-0.01872, 0.58775, 0.7772], [0.75186, 0.80352, 0.64349], [0.50222, 0.42358, 0.72638], [0.25651, 0.61163, 0.57888], [0.00265, 0.80847, 0.41035], [0.78145, 0.0384, 0.22346], [0.52285, 0.62253, 0.35652], [0.25919, 0.82899, 0.16322], [0.48669, 0.79001, 0.87229], [0.22972, -0.01806, 0.7168]]}, "additives_sites": "One ordered arrangement, the lowest that the learned potential PET-MAD found on relaxing candidates. It also gave the starting volume.", "moments_from_a_parallel_start_bohr_magnetons": [0.8, -0.01, 1.21, -0.01, 0.09, -0.01, 0.0, -0.0, 0.0, -0.0, 0.12, -0.01, 0.08, -0.01, 1.11, -0.01, 0.02, -0.0, 0.03, -0.01], "run_times": ["search of arrangements with the learned potential PET-MAD (20 atoms): 110 s on 16 vCPUs (AMD EPYC).", "r²SCAN relaxation of the cell (20 atoms): 4,382 s on 16 vCPUs (AMD EPYC).", "r²SCAN relaxation of the cell (20 atoms): 5,219 s on 60 vCPUs (Intel Xeon)."]}